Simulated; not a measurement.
{"material": "amorphous Ti₀.₉P₀.₁O₂.₀₅ on GaN", "family": "amorphous insulators on GaN and silicon carbide", "design": {"channel": "GaN", "host": "Ti", "guest": "P", "share": 0.1, "nitrogen": 0}, "what": "one periodic stack of amorphous Ti₀.₉P₀.₁O₂.₀₅ and GaN(0001), with two interfaces", "formula": "Ga120Ti32H18N120O83P4", "method": "Quenched from the melt with the learned potential PET-MAD, and partly relaxed in r²SCAN with the channel's inner planes held. The barriers use this stack's line-up, HSE06 edges for the channel, and dielectric-dependent PBE0 edges for the vibrating glass. The channel is two mirrored halves, whose backs are capped with hydrogen and face each other across a gap.", "check_against_measurements": {"summary": "Barriers for holes were compared with 18 photoemission values from three groups, mostly of simple oxides on GaN. A change of insulator within one group's values was 0.63 eV off, against 1.03 eV for predicting no change, but among the metal oxides alone it was hardly better than predicting no change. Barriers for electrons failed the same check (1.6 eV off, no better than no change), and oxynitrides, the interface's own dipole and the other properties are unchecked.", "properties": {"barrier for holes": {"bar": "missed, with an error in a change of 0.63 eV, where 0.5 was allowed and predicting no change gives 1.03", "least_change_taken_as_resolved": "0.65 eV"}}, "failed": {"barrier for electrons": "an error in a change of 1.63 eV, against a bar of 0.50 and 1.60 for predicting no change"}}, "known_limit": "Against 12 measured cases on GaN and SiC, ten of this method's conduction edges were within about 0.8 eV, as often high as low. MgO's was about 3 eV too low, and that of an oxide of Al and Ti 1.5 eV too high. So a change in the barrier for electrons between insulators was no better than predicting none.", "caveats": ["By our own rule, a cell is partly crystallised if its cations' strongest Bragg peak is over half a perfect crystal's. Glassy ones have 0.15 to 0.4 of it, and some lie between.", "The hybrid's gaps of these glasses can miss those of real films by about 2 eV either way. Silica's is 9.9 eV against a measured 8.9 (Afanas'ev and Stesmans, 2000), and MgO's barriers on GaN are 2.3 eV for holes and 0.1 for electrons, against a measured 1.2 and 2.8 (Supardan and colleagues, 2019)."], "against_photoemission": "This very pair wasn't compared. In the check's TiO₂ on GaN, the insulator's conduction edge over the channel's valence edge is 0.53 eV above one group's measured value, and the barrier for holes is 0.34 eV above one group's measured value. This design may miss by another amount.", "quench_ps": 13.8, "partly_crystallised": false, "strongest_bragg_peak_of_the_cations": 0.196, "barriers_ev": {"electrons": 0.881, "holes": 1.075}, "r2scan_gap_at_one_k_point_ev": 2.428, "largest_force_left_ev_angstrom": 0.715, "structure_from_learned_potential": {"lattice_angstrom": [[9.567, 5.524, 0.0], [-9.567, 5.524, 0.0], [0.0, 0.0, 46.649]], "sites_fractional": [["Ga", 0.9926, 0.5005, 0.5983], ["Ga", 0.1607, 0.8358, 0.603], ["Ga", 0.9935, 0.9963, 0.6023], ["Ga", 0.1581, 0.3324, 0.6002], ["Ga", 0.3224, 0.6591, 0.6028], ["Ga", 0.3247, 0.1646, 0.5999], ["Ga", 0.499, 0.5016, 0.5999], ["Ga", 0.6612, 0.8294, 0.603], ["Ga", 0.4937, 0.9991, 0.6014], ["Ga", 0.6585, 0.3324, 0.6029], ["Ga", 0.8307, 0.6657, 0.5977], ["Ga", 0.8274, 0.1698, 0.6029], ["N", 0.1626, 0.6701, 0.5883], ["N", 0.3272, 0.9989, 0.5874], ["N", 0.1578, 0.1643, 0.5876], ["N", 0.3289, 0.4973, 0.5877], ["N", 0.4922, 0.8284, 0.5897], ["N", 0.4931, 0.3309, 0.5876], ["N", 0.6641, 0.6681, 0.5865], ["N", 0.8273, 0.0004, 0.5899], ["N", 0.6594, 0.1656, 0.588], ["N", 0.8221, 0.4955, 0.5859], ["N", 0.9985, 0.8362, 0.5865], ["N", 0.9938, 0.3329, 0.5867], ["Ga", 0.1669, 0.6682, 0.5461], ["Ga", 0.3324, 0.9994, 0.5458], ["Ga", 0.1653, 0.166, 0.5457], ["Ga", 0.3328, 0.4998, 0.5458], ["Ga", 0.499, 0.8325, 0.5468], ["Ga", 0.5, 0.333, 0.5458], ["Ga", 0.6663, 0.6673, 0.5452], ["Ga", 0.8326, 0.0002, 0.5469], ["Ga", 0.6659, 0.167, 0.5463], ["Ga", 0.8311, 0.4987, 0.5449], ["Ga", 0.0011, 0.8347, 0.5454], ["Ga", 0.9988, 0.3326, 0.5454], ["N", 0.0, 0.5, 0.5321], ["N", 0.1667, 0.8333, 0.5321], ["N", 0.0, 0.0, 0.5321], ["N", 0.1667, 0.3333, 0.5321], ["N", 0.3333, 0.6667, 0.5321], ["N", 0.3333, 0.1667, 0.5321], ["N", 0.5, 0.5, 0.5321], ["N", 0.6667, 0.8333, 0.5321], ["N", 0.5, 0.0, 0.5321], ["N", 0.6667, 0.3333, 0.5321], ["N", 0.8333, 0.6667, 0.5321], ["N", 0.8333, 0.1667, 0.5321], ["Ga", 0.0, 0.5, 0.4901], ["Ga", 0.1667, 0.8333, 0.4901], ["Ga", 0.0, 0.0, 0.4901], ["Ga", 0.1667, 0.3333, 0.4901], ["Ga", 0.3333, 0.6667, 0.4901], ["Ga", 0.3333, 0.1667, 0.4901], ["Ga", 0.5, 0.5, 0.4901], ["Ga", 0.6667, 0.8333, 0.4901], ["Ga", 0.5, 0.0, 0.4901], ["Ga", 0.6667, 0.3333, 0.4901], ["Ga", 0.8333, 0.6667, 0.4901], ["Ga", 0.8333, 0.1667, 0.4901], ["N", 0.1667, 0.6667, 0.4764], ["N", 0.3333, 1.0, 0.4764], ["N", 0.1667, 0.1667, 0.4764], ["N", 0.3333, 0.5, 0.4764], ["N", 0.5, 0.8333, 0.4764], ["N", 0.5, 0.3333, 0.4764], ["N", 0.6667, 0.6667, 0.4764], ["N", 0.8333, 1.0, 0.4764], ["N", 0.6667, 0.1667, 0.4764], ["N", 0.8333, 0.5, 0.4764], ["N", 0.0, 0.8333, 0.4764], ["N", 1.0, 0.3333, 0.4764], ["Ga", 0.1667, 0.6667, 0.4344], ["Ga", 0.3333, 1.0, 0.4344], ["Ga", 0.1667, 0.1667, 0.4344], ["Ga", 0.3333, 0.5, 0.4344], ["Ga", 0.5, 0.8333, 0.4344], ["Ga", 0.5, 0.3333, 0.4344], ["Ga", 0.6667, 0.6667, 0.4344], ["Ga", 0.8333, 1.0, 0.4344], ["Ga", 0.6667, 0.1667, 0.4344], ["Ga", 0.8333, 0.5, 0.4344], ["Ga", 0.0, 0.8333, 0.4344], ["Ga", 1.0, 0.3333, 0.4344], ["N", 0.0, 0.5, 0.4207], ["N", 0.1667, 0.8333, 0.4207], ["N", 0.0, 0.0, 0.4207], ["N", 0.1667, 0.3333, 0.4207], ["N", 0.3333, 0.6667, 0.4207], ["N", 0.3333, 0.1667, 0.4207], ["N", 0.5, 0.5, 0.4207], ["N", 0.6667, 0.8333, 0.4207], ["N", 0.5, 0.0, 0.4207], ["N", 0.6667, 0.3333, 0.4207], ["N", 0.8333, 0.6667, 0.4207], ["N", 0.8333, 0.1667, 0.4207], ["Ga", 0.0, 0.5, 0.3788], ["Ga", 0.1667, 0.8333, 0.3788], ["Ga", 0.0, 0.0, 0.3788], ["Ga", 0.1667, 0.3333, 0.3788], ["Ga", 0.3333, 0.6667, 0.3788], ["Ga", 0.3333, 0.1667, 0.3788], ["Ga", 0.5, 0.5, 0.3788], ["Ga", 0.6667, 0.8333, 0.3788], ["Ga", 0.5, 0.0, 0.3788], ["Ga", 0.6667, 0.3333, 0.3788], ["Ga", 0.8333, 0.6667, 0.3788], ["Ga", 0.8333, 0.1667, 0.3788], ["N", 0.1667, 0.6667, 0.365], ["N", 0.3333, 1.0, 0.365], ["N", 0.1667, 0.1667, 0.365], ["N", 0.3333, 0.5, 0.365], ["N", 0.5, 0.8333, 0.365], ["N", 0.5, 0.3333, 0.365], ["N", 0.6667, 0.6667, 0.365], ["N", 0.8333, 1.0, 0.365], ["N", 0.6667, 0.1667, 0.365], ["N", 0.8333, 0.5, 0.365], ["N", 0.0, 0.8333, 0.365], ["N", 1.0, 0.3333, 0.365], ["H", 0.3333, 1.0, 0.3432], ["H", 0.1667, 0.1667, 0.3432], ["H", 0.3333, 0.5, 0.3432], ["H", 0.5, 0.8333, 0.3432], ["H", 0.6667, 0.6667, 0.3432], ["H", 0.6667, 0.1667, 0.3432], ["H", 0.8333, 0.5, 0.3432], ["H", 0.0, 0.8333, 0.3432], ["H", 1.0, 0.3333, 0.3432], ["Ga", 0.9978, 0.502, 0.0001], ["Ga", 0.1636, 0.8346, 0.9996], ["Ga", 0.0009, 0.005, 0.0008], ["Ga", 0.1655, 0.3339, 0.0004], ["Ga", 0.3266, 0.6619, 0.9992], ["Ga", 0.3383, 0.1702, 0.9992], ["Ga", 0.4954, 0.5003, 0.0], ["Ga", 0.6628, 0.8371, 0.9956], ["Ga", 0.5012, 0.0026, 0.0019], ["Ga", 0.667, 0.3334, 0.0019], ["Ga", 0.8309, 0.6669, 0.9998], ["Ga", 0.8354, 0.1709, 0.0032], ["N", 0.1643, 0.6696, 0.0136], ["N", 0.3325, 0.0008, 0.0131], ["N", 0.1706, 0.1691, 0.0135], ["N", 0.3303, 0.4994, 0.0146], ["N", 0.4954, 0.8307, 0.0123], ["N", 0.5032, 0.3373, 0.0143], ["N", 0.6638, 0.671, 0.0116], ["N", 0.8298, 0.9991, 0.013], ["N", 0.6664, 0.1684, 0.016], ["N", 0.8316, 0.5013, 0.0139], ["N", 0.9966, 0.8351, 0.0139], ["N", 0.0011, 0.3375, 0.0149], ["Ga", 0.1667, 0.6673, 0.0553], ["Ga", 0.3328, 0.0001, 0.0554], ["Ga", 0.1677, 0.1673, 0.0555], ["Ga", 0.3329, 0.4999, 0.0558], ["Ga", 0.4997, 0.8322, 0.0548], ["Ga", 0.5003, 0.3339, 0.0558], ["Ga", 0.6663, 0.6678, 0.0545], ["Ga", 0.8322, 0.9986, 0.0553], ["Ga", 0.6666, 0.1671, 0.0569], ["Ga", 0.8335, 0.5004, 0.0557], ["Ga", 0.9997, 0.8334, 0.0555], ["Ga", 0.0009, 0.3345, 0.0562], ["N", 0.0, 0.5, 0.0694], ["N", 0.1667, 0.8333, 0.0694], ["N", 0.0, 0.0, 0.0694], ["N", 0.1667, 0.3333, 0.0694], ["N", 0.3333, 0.6667, 0.0694], ["N", 0.3333, 0.1667, 0.0694], ["N", 0.5, 0.5, 0.0694], ["N", 0.6667, 0.8333, 0.0694], ["N", 0.5, 0.0, 0.0694], ["N", 0.6667, 0.3333, 0.0694], ["N", 0.8333, 0.6667, 0.0694], ["N", 0.8333, 0.1667, 0.0694], ["Ga", 0.0, 0.5, 0.1113], ["Ga", 0.1667, 0.8333, 0.1113], ["Ga", 0.0, 0.0, 0.1113], ["Ga", 0.1667, 0.3333, 0.1113], ["Ga", 0.3333, 0.6667, 0.1113], ["Ga", 0.3333, 0.1667, 0.1113], ["Ga", 0.5, 0.5, 0.1113], ["Ga", 0.6667, 0.8333, 0.1113], ["Ga", 0.5, 0.0, 0.1113], ["Ga", 0.6667, 0.3333, 0.1113], ["Ga", 0.8333, 0.6667, 0.1113], ["Ga", 0.8333, 0.1667, 0.1113], ["N", 0.1667, 0.6667, 0.1251], ["N", 0.3333, 1.0, 0.1251], ["N", 0.1667, 0.1667, 0.1251], ["N", 0.3333, 0.5, 0.1251], ["N", 0.5, 0.8333, 0.1251], ["N", 0.5, 0.3333, 0.1251], ["N", 0.6667, 0.6667, 0.1251], ["N", 0.8333, 1.0, 0.1251], ["N", 0.6667, 0.1667, 0.1251], ["N", 0.8333, 0.5, 0.1251], ["N", 0.0, 0.8333, 0.1251], ["N", 1.0, 0.3333, 0.1251], ["Ga", 0.1667, 0.6667, 0.167], ["Ga", 0.3333, 1.0, 0.167], ["Ga", 0.1667, 0.1667, 0.167], ["Ga", 0.3333, 0.5, 0.167], ["Ga", 0.5, 0.8333, 0.167], ["Ga", 0.5, 0.3333, 0.167], ["Ga", 0.6667, 0.6667, 0.167], ["Ga", 0.8333, 1.0, 0.167], ["Ga", 0.6667, 0.1667, 0.167], ["Ga", 0.8333, 0.5, 0.167], ["Ga", 0.0, 0.8333, 0.167], ["Ga", 1.0, 0.3333, 0.167], ["N", 0.0, 0.5, 0.1807], ["N", 0.1667, 0.8333, 0.1807], ["N", 0.0, 0.0, 0.1807], ["N", 0.1667, 0.3333, 0.1807], ["N", 0.3333, 0.6667, 0.1807], ["N", 0.3333, 0.1667, 0.1807], ["N", 0.5, 0.5, 0.1807], ["N", 0.6667, 0.8333, 0.1807], ["N", 0.5, 0.0, 0.1807], ["N", 0.6667, 0.3333, 0.1807], ["N", 0.8333, 0.6667, 0.1807], ["N", 0.8333, 0.1667, 0.1807], ["Ga", 0.0, 0.5, 0.2227], ["Ga", 0.1667, 0.8333, 0.2227], ["Ga", 0.0, 0.0, 0.2227], ["Ga", 0.1667, 0.3333, 0.2227], ["Ga", 0.3333, 0.6667, 0.2227], ["Ga", 0.3333, 0.1667, 0.2227], ["Ga", 0.5, 0.5, 0.2227], ["Ga", 0.6667, 0.8333, 0.2227], ["Ga", 0.5, 0.0, 0.2227], ["Ga", 0.6667, 0.3333, 0.2227], ["Ga", 0.8333, 0.6667, 0.2227], ["Ga", 0.8333, 0.1667, 0.2227], ["N", 0.1667, 0.6667, 0.2364], ["N", 0.3333, 1.0, 0.2364], ["N", 0.1667, 0.1667, 0.2364], ["N", 0.3333, 0.5, 0.2364], ["N", 0.5, 0.8333, 0.2364], ["N", 0.5, 0.3333, 0.2364], ["N", 0.6667, 0.6667, 0.2364], ["N", 0.8333, 1.0, 0.2364], ["N", 0.6667, 0.1667, 0.2364], ["N", 0.8333, 0.5, 0.2364], ["N", 0.0, 0.8333, 0.2364], ["N", 1.0, 0.3333, 0.2364], ["H", 0.3333, 1.0, 0.2583], ["H", 0.1667, 0.1667, 0.2583], ["H", 0.3333, 0.5, 0.2583], ["H", 0.5, 0.8333, 0.2583], ["H", 0.6667, 0.6667, 0.2583], ["H", 0.6667, 0.1667, 0.2583], ["H", 0.8333, 0.5, 0.2583], ["H", 0.0, 0.8333, 0.2583], ["H", 1.0, 0.3333, 0.2583], ["O", 0.8107, 0.201, 0.6409], ["O", 0.1277, 0.0445, 0.7613], ["O", 0.736, 0.9856, 0.8351], ["Ti", 0.1451, 0.1829, 0.6614], ["O", 0.9696, 0.0344, 0.8021], ["O", 0.7177, 0.2978, 0.7873], ["O", 0.0442, 0.7133, 0.6935], ["Ti", 0.5928, 0.9263, 0.9269], ["O", 0.8268, 0.6642, 0.7431], ["Ti", 0.7429, 0.5495, 0.7094], ["O", 0.016, 0.3992, 0.6816], ["O", 0.9772, 0.6842, 0.8593], ["Ti", 0.0058, 0.8538, 0.9433], ["Ti", 0.2351, 0.3957, 0.7739], ["O", 0.9168, 0.9226, 0.8605], ["O", 0.0816, 0.2522, 0.7513], ["O", 0.9505, 0.4837, 0.7428], ["Ti", 0.8343, 0.0315, 0.8767], ["O", 0.7585, 0.4358, 0.8457], ["Ti", 0.0354, 0.0997, 0.7309], ["O", 0.8739, 0.6988, 0.6359], ["O", 0.5965, 0.1539, 0.8301], ["O", 0.5964, 0.689, 0.7275], ["P", 0.122, 0.0856, 0.7936], ["O", 0.5542, 0.0456, 0.9634], ["Ti", 0.7243, 0.1354, 0.8095], ["O", 0.0855, 0.9719, 0.9123], ["O", 0.8467, 0.6676, 0.9603], ["O", 0.3046, 0.3474, 0.6748], ["O", 0.8612, 0.4344, 0.905], ["O", 0.2544, 0.7957, 0.7909], ["Ti", 0.975, 0.3878, 0.8852], ["O", 0.8617, 0.9596, 0.7375], ["Ti", 0.626, 0.3317, 0.8205], ["O", 0.2133, 0.243, 0.7973], ["O", 0.6755, 0.1351, 0.9202], ["O", 0.9705, 0.5284, 0.8038], ["O", 0.7936, 0.7247, 0.6852], ["O", 0.0478, 0.1566, 0.6934], ["O", 0.1618, 0.869, 0.6429], ["O", 0.1171, 0.3012, 0.6395], ["O", 0.1232, 0.3135, 0.9616], ["O", 0.4187, 0.5141, 0.7889], ["O", 0.9929, 0.4971, 0.9605], ["Ti", 0.1311, 0.4884, 0.942], ["Ti", 0.6037, 0.6532, 0.6664], ["Ti", 0.7916, 0.4557, 0.7646], ["O", 0.6893, 0.3144, 0.9604], ["O", 0.3003, 0.8975, 0.6948], ["O", 0.4446, 0.177, 0.6838], ["Ti", 0.8396, 0.3579, 0.6582], ["O", 0.6675, 0.4052, 0.7374], ["P", 0.6886, 0.1785, 0.9516], ["O", 0.1461, 0.5862, 0.9065], ["O", 0.4118, 0.8425, 0.9214], ["O", 0.3881, 0.1983, 0.9613], ["O", 0.82, 0.1829, 0.9638], ["O", 0.9191, 0.0688, 0.9103], ["O", 0.907, 0.7691, 0.8145], ["O", 0.4604, 0.9952, 0.6404], ["Ti", 0.5503, 0.8153, 0.8474], ["Ti", 0.4795, 0.3284, 0.6646], ["O", 0.0602, 0.466, 0.8474], ["O", 0.2199, 0.5948, 0.7036], ["Ti", 0.4064, 0.6435, 0.7232], ["O", 0.436, 0.624, 0.6825], ["O", 0.4781, 0.8187, 0.8146], ["O", 0.2809, 0.6073, 0.9618], ["O", 0.9496, 0.4924, 0.6359], ["P", 0.1567, 0.8535, 0.7079], ["O", 0.1563, 0.4727, 0.7973], ["Ti", 0.9676, 0.8188, 0.662], ["O", 0.6448, 0.8554, 0.9561], ["Ti", 0.8258, 0.8686, 0.8205], ["O", 0.2625, 0.5876, 0.6399], ["O", 0.0051, 0.9914, 0.6433], ["O", 0.0091, 0.013, 0.961], ["O", 0.5018, 0.3927, 0.8271], ["O", 0.1095, 0.9577, 0.6978], ["O", 0.1434, 0.8453, 0.9606], ["Ti", 0.0281, 0.8464, 0.8816], ["O", 0.4565, 0.4725, 0.9617], ["O", 0.1516, 0.8292, 0.7397], ["O", 0.2628, 0.2655, 0.9183], ["O", 0.6507, 0.9071, 0.8888], ["O", 0.7033, 0.7673, 0.7869], ["Ti", 0.8033, 0.5316, 0.9275], ["O", 0.6281, 0.7026, 0.8386], ["Ti", 0.4516, 0.8833, 0.7791], ["Ti", 0.2312, 0.4864, 0.6706], ["O", 0.9214, 0.2778, 0.8107], ["O", 0.2041, 0.864, 0.8814], ["O", 0.385, 0.7366, 0.8672], ["O", 0.9151, 0.7162, 0.9105], ["O", 0.4261, 0.7801, 0.7473], ["Ti", 0.4353, 0.3416, 0.9376], ["O", 0.6465, 0.3365, 0.6432], ["O", 0.6468, 0.0209, 0.7808], ["O", 0.31, 0.1636, 0.6405], ["O", 0.6231, 0.4504, 0.9206], ["O", 0.8746, 0.2144, 0.8708], ["Ti", 0.5693, 0.5613, 0.8088], ["O", 0.3138, 0.4766, 0.7396], ["O", 0.5257, 0.5076, 0.639], ["O", 0.8325, 0.4698, 0.6913], ["O", 0.4085, 0.0246, 0.7687], ["O", 0.5782, 0.4763, 0.6897], ["O", 0.0597, 0.3331, 0.9126], ["P", 0.0259, 0.4321, 0.8155], ["Ti", 0.8871, 0.6021, 0.8285], ["Ti", 0.23, 0.9241, 0.7758], ["O", 0.716, 0.5212, 0.7966], ["Ti", 0.2779, 0.7586, 0.8932], ["O", 0.6492, 0.7915, 0.6417], ["Ti", 0.0848, 0.182, 0.9309], ["Ti", 0.75, 0.7779, 0.749], ["O", 0.1851, 0.0076, 0.8088], ["Ti", 0.3399, 0.0113, 0.6613], ["Ti", 0.0254, 0.5293, 0.7075]]}, "structure_after_r2scan": {"lattice_angstrom": [[9.567, 5.524, 0.0], [-9.567, 5.524, 0.0], [0.0, 0.0, 46.649]], "sites_fractional": [["Ga", 0.9979, 0.5017, 0.5992], ["Ga", 0.1668, 0.8368, 0.6032], ["Ga", 0.9988, 0.998, 0.6023], ["Ga", 0.1638, 0.3332, 0.6003], ["Ga", 0.3297, 0.6599, 0.6039], ["Ga", 0.3302, 0.1654, 0.5996], ["Ga", 0.5051, 0.5022, 0.6007], ["Ga", 0.6673, 0.8312, 0.6026], ["Ga", 0.4994, 0.0002, 0.6006], ["Ga", 0.6653, 0.3333, 0.6033], ["Ga", 0.8348, 0.6672, 0.5985], ["Ga", 0.8327, 0.1717, 0.6031], ["N", 0.1689, 0.6705, 0.589], ["N", 0.3317, 0.9993, 0.5873], ["N", 0.1629, 0.1653, 0.5875], ["N", 0.3345, 0.498, 0.5881], ["N", 0.4975, 0.8292, 0.5897], ["N", 0.4992, 0.3316, 0.5879], ["N", 0.6684, 0.6686, 0.5864], ["N", 0.8331, 0.0028, 0.5897], ["N", 0.6655, 0.1675, 0.588], ["N", 0.8282, 0.4976, 0.5866], ["N", 0.0032, 0.8365, 0.587], ["N", 0.9995, 0.3349, 0.5871], ["Ga", 0.1678, 0.6682, 0.5465], ["Ga", 0.3327, 0.9994, 0.5457], ["Ga", 0.1658, 0.1661, 0.5457], ["Ga", 0.3337, 0.4999, 0.5461], ["Ga", 0.4995, 0.8322, 0.5468], ["Ga", 0.5007, 0.3332, 0.546], ["Ga", 0.6668, 0.6671, 0.5453], ["Ga", 0.8334, 0.0006, 0.5468], ["Ga", 0.6669, 0.1674, 0.5463], ["Ga", 0.8317, 0.499, 0.5453], ["Ga", 0.0014, 0.8345, 0.5456], ["Ga", 0.9995, 0.3329, 0.5456], ["N", 0.0, 0.5, 0.5321], ["N", 0.1667, 0.8333, 0.5321], ["N", 0.0, 0.0, 0.5321], ["N", 0.1667, 0.3333, 0.5321], ["N", 0.3333, 0.6667, 0.5321], ["N", 0.3333, 0.1667, 0.5321], ["N", 0.5, 0.5, 0.5321], ["N", 0.6667, 0.8333, 0.5321], ["N", 0.5, 0.0, 0.5321], ["N", 0.6667, 0.3333, 0.5321], ["N", 0.8333, 0.6667, 0.5321], ["N", 0.8333, 0.1667, 0.5321], ["Ga", 0.0, 0.5, 0.4901], ["Ga", 0.1667, 0.8333, 0.4901], ["Ga", 0.0, 0.0, 0.4901], ["Ga", 0.1667, 0.3333, 0.4901], ["Ga", 0.3333, 0.6667, 0.4901], ["Ga", 0.3333, 0.1667, 0.4901], ["Ga", 0.5, 0.5, 0.4901], ["Ga", 0.6667, 0.8333, 0.4901], ["Ga", 0.5, 0.0, 0.4901], ["Ga", 0.6667, 0.3333, 0.4901], ["Ga", 0.8333, 0.6667, 0.4901], ["Ga", 0.8333, 0.1667, 0.4901], ["N", 0.1667, 0.6667, 0.4764], ["N", 0.3333, 1.0, 0.4764], ["N", 0.1667, 0.1667, 0.4764], ["N", 0.3333, 0.5, 0.4764], ["N", 0.5, 0.8333, 0.4764], ["N", 0.5, 0.3333, 0.4764], ["N", 0.6667, 0.6667, 0.4764], ["N", 0.8333, 1.0, 0.4764], ["N", 0.6667, 0.1667, 0.4764], ["N", 0.8333, 0.5, 0.4764], ["N", 0.0, 0.8333, 0.4764], ["N", 1.0, 0.3333, 0.4764], ["Ga", 0.1667, 0.6667, 0.4344], ["Ga", 0.3333, 1.0, 0.4344], ["Ga", 0.1667, 0.1667, 0.4344], ["Ga", 0.3333, 0.5, 0.4344], ["Ga", 0.5, 0.8333, 0.4344], ["Ga", 0.5, 0.3333, 0.4344], ["Ga", 0.6667, 0.6667, 0.4344], ["Ga", 0.8333, 1.0, 0.4344], ["Ga", 0.6667, 0.1667, 0.4344], ["Ga", 0.8333, 0.5, 0.4344], ["Ga", 0.0, 0.8333, 0.4344], ["Ga", 1.0, 0.3333, 0.4344], ["N", 0.0, 0.5, 0.4207], ["N", 0.1667, 0.8333, 0.4207], ["N", 0.0, 0.0, 0.4207], ["N", 0.1667, 0.3333, 0.4207], ["N", 0.3333, 0.6667, 0.4207], ["N", 0.3333, 0.1667, 0.4207], ["N", 0.5, 0.5, 0.4207], ["N", 0.6667, 0.8333, 0.4207], ["N", 0.5, 0.0, 0.4207], ["N", 0.6667, 0.3333, 0.4207], ["N", 0.8333, 0.6667, 0.4207], ["N", 0.8333, 0.1667, 0.4207], ["Ga", 0.0, 0.5, 0.3788], ["Ga", 0.1667, 0.8333, 0.3788], ["Ga", 0.0, 0.0, 0.3788], ["Ga", 0.1667, 0.3333, 0.3788], ["Ga", 0.3333, 0.6667, 0.3788], ["Ga", 0.3333, 0.1667, 0.3788], ["Ga", 0.5, 0.5, 0.3788], ["Ga", 0.6667, 0.8333, 0.3788], ["Ga", 0.5, 0.0, 0.3788], ["Ga", 0.6667, 0.3333, 0.3788], ["Ga", 0.8333, 0.6667, 0.3788], ["Ga", 0.8333, 0.1667, 0.3788], ["N", 0.1667, 0.6667, 0.365], ["N", 0.3333, 1.0, 0.365], ["N", 0.1667, 0.1667, 0.365], ["N", 0.3333, 0.5, 0.365], ["N", 0.5, 0.8333, 0.365], ["N", 0.5, 0.3333, 0.365], ["N", 0.6667, 0.6667, 0.365], ["N", 0.8333, 1.0, 0.365], ["N", 0.6667, 0.1667, 0.365], ["N", 0.8333, 0.5, 0.365], ["N", 0.0, 0.8333, 0.365], ["N", 1.0, 0.3333, 0.365], ["H", 0.3333, 1.0, 0.3432], ["H", 0.1667, 0.1667, 0.3432], ["H", 0.3333, 0.5, 0.3432], ["H", 0.5, 0.8333, 0.3432], ["H", 0.6667, 0.6667, 0.3432], ["H", 0.6667, 0.1667, 0.3432], ["H", 0.8333, 0.5, 0.3432], ["H", 0.0, 0.8333, 0.3432], ["H", 1.0, 0.3333, 0.3432], ["Ga", 0.9994, 0.5012, 0.9998], ["Ga", 0.1663, 0.8325, 0.9999], ["Ga", 0.0043, 0.002, 0.9997], ["Ga", 0.1677, 0.3327, 0.0011], ["Ga", 0.3284, 0.6599, 0.9999], ["Ga", 0.3414, 0.1692, 0.9992], ["Ga", 0.4982, 0.4984, 0.9998], ["Ga", 0.6639, 0.8344, 0.9955], ["Ga", 0.5027, 0.0005, 0.0016], ["Ga", 0.6684, 0.3301, 0.0014], ["Ga", 0.834, 0.6663, 0.9988], ["Ga", 0.8377, 0.1687, 0.0031], ["N", 0.1655, 0.6671, 0.014], ["N", 0.335, 0.9995, 0.0131], ["N", 0.1725, 0.1672, 0.0134], ["N", 0.3337, 0.4975, 0.0147], ["N", 0.4977, 0.8295, 0.0124], ["N", 0.5058, 0.3359, 0.0143], ["N", 0.6667, 0.6695, 0.0113], ["N", 0.8331, 0.9971, 0.0125], ["N", 0.6685, 0.1665, 0.0157], ["N", 0.8324, 0.4996, 0.0134], ["N", 0.9992, 0.8332, 0.0138], ["N", 0.0025, 0.3365, 0.0148], ["Ga", 0.1666, 0.6669, 0.0555], ["Ga", 0.3331, 0.9999, 0.0553], ["Ga", 0.1677, 0.1667, 0.0554], ["Ga", 0.3335, 0.4997, 0.0559], ["Ga", 0.5, 0.8322, 0.0549], ["Ga", 0.5007, 0.334, 0.0557], ["Ga", 0.6668, 0.6676, 0.0543], ["Ga", 0.8328, 0.9982, 0.055], ["Ga", 0.6668, 0.167, 0.0567], ["Ga", 0.8335, 0.5004, 0.0554], ["Ga", 0.9997, 0.8331, 0.0553], ["Ga", 0.0008, 0.3346, 0.0561], ["N", 0.0, 0.5, 0.0694], ["N", 0.1667, 0.8333, 0.0694], ["N", 0.0, 0.0, 0.0694], ["N", 0.1667, 0.3333, 0.0694], ["N", 0.3333, 0.6667, 0.0694], ["N", 0.3333, 0.1667, 0.0694], ["N", 0.5, 0.5, 0.0694], ["N", 0.6667, 0.8333, 0.0694], ["N", 0.5, 0.0, 0.0694], ["N", 0.6667, 0.3333, 0.0694], ["N", 0.8333, 0.6667, 0.0694], ["N", 0.8333, 0.1667, 0.0694], ["Ga", 0.0, 0.5, 0.1113], ["Ga", 0.1667, 0.8333, 0.1113], ["Ga", 0.0, 0.0, 0.1113], ["Ga", 0.1667, 0.3333, 0.1113], ["Ga", 0.3333, 0.6667, 0.1113], ["Ga", 0.3333, 0.1667, 0.1113], ["Ga", 0.5, 0.5, 0.1113], ["Ga", 0.6667, 0.8333, 0.1113], ["Ga", 0.5, 0.0, 0.1113], ["Ga", 0.6667, 0.3333, 0.1113], ["Ga", 0.8333, 0.6667, 0.1113], ["Ga", 0.8333, 0.1667, 0.1113], ["N", 0.1667, 0.6667, 0.1251], ["N", 0.3333, 1.0, 0.1251], ["N", 0.1667, 0.1667, 0.1251], ["N", 0.3333, 0.5, 0.1251], ["N", 0.5, 0.8333, 0.1251], ["N", 0.5, 0.3333, 0.1251], ["N", 0.6667, 0.6667, 0.1251], ["N", 0.8333, 1.0, 0.1251], ["N", 0.6667, 0.1667, 0.1251], ["N", 0.8333, 0.5, 0.1251], ["N", 0.0, 0.8333, 0.1251], ["N", 1.0, 0.3333, 0.1251], ["Ga", 0.1667, 0.6667, 0.167], ["Ga", 0.3333, 1.0, 0.167], ["Ga", 0.1667, 0.1667, 0.167], ["Ga", 0.3333, 0.5, 0.167], ["Ga", 0.5, 0.8333, 0.167], ["Ga", 0.5, 0.3333, 0.167], ["Ga", 0.6667, 0.6667, 0.167], ["Ga", 0.8333, 1.0, 0.167], ["Ga", 0.6667, 0.1667, 0.167], ["Ga", 0.8333, 0.5, 0.167], ["Ga", 0.0, 0.8333, 0.167], ["Ga", 1.0, 0.3333, 0.167], ["N", 0.0, 0.5, 0.1807], ["N", 0.1667, 0.8333, 0.1807], ["N", 0.0, 0.0, 0.1807], ["N", 0.1667, 0.3333, 0.1807], ["N", 0.3333, 0.6667, 0.1807], ["N", 0.3333, 0.1667, 0.1807], ["N", 0.5, 0.5, 0.1807], ["N", 0.6667, 0.8333, 0.1807], ["N", 0.5, 0.0, 0.1807], ["N", 0.6667, 0.3333, 0.1807], ["N", 0.8333, 0.6667, 0.1807], ["N", 0.8333, 0.1667, 0.1807], ["Ga", 0.0, 0.5, 0.2227], ["Ga", 0.1667, 0.8333, 0.2227], ["Ga", 0.0, 0.0, 0.2227], ["Ga", 0.1667, 0.3333, 0.2227], ["Ga", 0.3333, 0.6667, 0.2227], ["Ga", 0.3333, 0.1667, 0.2227], ["Ga", 0.5, 0.5, 0.2227], ["Ga", 0.6667, 0.8333, 0.2227], ["Ga", 0.5, 0.0, 0.2227], ["Ga", 0.6667, 0.3333, 0.2227], ["Ga", 0.8333, 0.6667, 0.2227], ["Ga", 0.8333, 0.1667, 0.2227], ["N", 0.1667, 0.6667, 0.2364], ["N", 0.3333, 1.0, 0.2364], ["N", 0.1667, 0.1667, 0.2364], ["N", 0.3333, 0.5, 0.2364], ["N", 0.5, 0.8333, 0.2364], ["N", 0.5, 0.3333, 0.2364], ["N", 0.6667, 0.6667, 0.2364], ["N", 0.8333, 1.0, 0.2364], ["N", 0.6667, 0.1667, 0.2364], ["N", 0.8333, 0.5, 0.2364], ["N", 0.0, 0.8333, 0.2364], ["N", 1.0, 0.3333, 0.2364], ["H", 0.3333, 1.0, 0.2583], ["H", 0.1667, 0.1667, 0.2583], ["H", 0.3333, 0.5, 0.2583], ["H", 0.5, 0.8333, 0.2583], ["H", 0.6667, 0.6667, 0.2583], ["H", 0.6667, 0.1667, 0.2583], ["H", 0.8333, 0.5, 0.2583], ["H", 0.0, 0.8333, 0.2583], ["H", 1.0, 0.3333, 0.2583], ["O", 0.8279, 0.2106, 0.6412], ["O", 0.161, 0.9961, 0.7629], ["O", 0.7691, 0.9465, 0.8357], ["Ti", 0.171, 0.1872, 0.6604], ["O", 0.0082, 0.9783, 0.8056], ["O", 0.7527, 0.2557, 0.7885], ["O", 0.0804, 0.693, 0.6931], ["Ti", 0.5976, 0.9156, 0.9258], ["O", 0.8937, 0.6735, 0.7433], ["Ti", 0.7659, 0.5379, 0.7162], ["O", 0.0411, 0.4002, 0.6806], ["O", 0.0528, 0.5768, 0.8637], ["Ti", 0.0161, 0.8436, 0.9426], ["Ti", 0.2931, 0.354, 0.7742], ["O", 0.9441, 0.922, 0.8648], ["O", 0.1497, 0.2164, 0.751], ["O", 0.983, 0.4515, 0.7446], ["Ti", 0.8523, 0.0216, 0.8788], ["O", 0.8159, 0.3815, 0.8496], ["Ti", 0.0795, 0.0611, 0.7303], ["O", 0.8668, 0.6982, 0.6373], ["O", 0.6333, 0.1089, 0.8307], ["O", 0.6507, 0.6473, 0.7345], ["P", 0.16, 0.0378, 0.7953], ["O", 0.5576, 0.0365, 0.963], ["Ti", 0.7645, 0.0913, 0.8098], ["O", 0.0983, 0.9429, 0.9096], ["O", 0.8563, 0.6683, 0.9593], ["O", 0.3273, 0.3582, 0.6749], ["O", 0.8774, 0.4134, 0.9069], ["O", 0.2933, 0.7533, 0.7892], ["Ti", 0.9904, 0.3823, 0.8823], ["O", 0.9035, 0.9454, 0.7413], ["Ti", 0.6745, 0.2909, 0.8241], ["O", 0.2514, 0.1944, 0.7994], ["O", 0.6792, 0.1231, 0.9198], ["O", 0.0104, 0.4763, 0.8052], ["O", 0.8289, 0.7446, 0.6869], ["O", 0.0842, 0.1355, 0.6942], ["O", 0.1719, 0.8698, 0.6433], ["O", 0.1356, 0.3055, 0.64], ["O", 0.1303, 0.3119, 0.9622], ["O", 0.4763, 0.4719, 0.7918], ["O", 0.9908, 0.4946, 0.96], ["Ti", 0.1331, 0.4811, 0.9429], ["Ti", 0.6508, 0.6643, 0.6648], ["Ti", 0.838, 0.4202, 0.7697], ["O", 0.6961, 0.305, 0.96], ["O", 0.3288, 0.8946, 0.6927], ["O", 0.4493, 0.1774, 0.6837], ["Ti", 0.8599, 0.3655, 0.6596], ["O", 0.708, 0.4051, 0.7442], ["P", 0.6926, 0.1675, 0.9511], ["O", 0.1704, 0.581, 0.909], ["O", 0.4192, 0.833, 0.9176], ["O", 0.4021, 0.1954, 0.9618], ["O", 0.8242, 0.1732, 0.9634], ["O", 0.9334, 0.0582, 0.9126], ["O", 0.9415, 0.7225, 0.8414], ["O", 0.4773, 0.0068, 0.6396], ["Ti", 0.5763, 0.7776, 0.8497], ["Ti", 0.5103, 0.3402, 0.6652], ["O", 0.1098, 0.3967, 0.8449], ["O", 0.2515, 0.5654, 0.7068], ["Ti", 0.4655, 0.6147, 0.725], ["O", 0.4998, 0.6419, 0.6856], ["O", 0.5162, 0.7788, 0.815], ["O", 0.2808, 0.6019, 0.963], ["O", 0.9663, 0.503, 0.6374], ["P", 0.1872, 0.8314, 0.7078], ["O", 0.1977, 0.4246, 0.7937], ["Ti", 0.9805, 0.8247, 0.6618], ["O", 0.6452, 0.8453, 0.9558], ["Ti", 0.865, 0.8364, 0.8289], ["O", 0.2965, 0.6002, 0.642], ["O", 0.0179, 0.995, 0.643], ["O", 0.0275, 0.0067, 0.9601], ["O", 0.5593, 0.3593, 0.8317], ["O", 0.1275, 0.9311, 0.7024], ["O", 0.1508, 0.8353, 0.9607], ["Ti", 0.0422, 0.818, 0.881], ["O", 0.4702, 0.4691, 0.9611], ["O", 0.1986, 0.7978, 0.7386], ["O", 0.2757, 0.2582, 0.9191], ["O", 0.6645, 0.8919, 0.8888], ["O", 0.7714, 0.7274, 0.7937], ["Ti", 0.8208, 0.5125, 0.9288], ["O", 0.6587, 0.6672, 0.8431], ["Ti", 0.4926, 0.8457, 0.7801], ["Ti", 0.2513, 0.4816, 0.6707], ["O", 0.9627, 0.2248, 0.8067], ["O", 0.2153, 0.8384, 0.8764], ["O", 0.4063, 0.7002, 0.8668], ["O", 0.9291, 0.6855, 0.9082], ["O", 0.4797, 0.7514, 0.7477], ["Ti", 0.4515, 0.3368, 0.9376], ["O", 0.663, 0.3388, 0.6436], ["O", 0.6908, 0.9784, 0.7811], ["O", 0.3184, 0.1628, 0.64], ["O", 0.6395, 0.4369, 0.9211], ["O", 0.8867, 0.1969, 0.8704], ["Ti", 0.6237, 0.5291, 0.8133], ["O", 0.3725, 0.4462, 0.7407], ["O", 0.5453, 0.5072, 0.6392], ["O", 0.8539, 0.4618, 0.6954], ["O", 0.4549, 0.9906, 0.7704], ["O", 0.6187, 0.4794, 0.6896], ["O", 0.0715, 0.3278, 0.912], ["P", 0.0703, 0.3769, 0.8137], ["Ti", 0.9457, 0.5527, 0.8353], ["Ti", 0.2738, 0.888, 0.7754], ["O", 0.779, 0.4922, 0.8025], ["Ti", 0.2907, 0.7339, 0.889], ["O", 0.6742, 0.7993, 0.6409], ["Ti", 0.099, 0.189, 0.9311], ["Ti", 0.8057, 0.7646, 0.7547], ["O", 0.2229, 0.9567, 0.8096], ["Ti", 0.3541, 0.014, 0.661], ["Ti", 0.061, 0.5189, 0.7098]]}, "definitions": "The barrier for holes is the channel's valence edge less the insulator's, and that for electrons is the insulator's conduction edge less the channel's. By our own rule, the glass's valence edge passes over one filled level for every 20 anions, which in oxides usually puts it 0.2 to 0.7 eV under the highest, and with nitrogen can put it further. Its conduction edge passes over up to as many empty levels that are spread over fewer than ten atoms.", "run_times": ["r²SCAN and HSE06 on the channel's crystal (4 atoms): 11 s on 16 vCPUs (Intel Xeon).", "melt, quench and vibrations of the glass with PET-MAD, 6 runs (107 atoms): 1,741 to 2,108 s each on 4 vCPUs (AMD EPYC).", "r²SCAN relaxation of the glass in the DFT code, 6 runs (107 atoms): 352 to 681 s each on 16 vCPUs (AMD EPYC, Intel Xeon).", "levels of the glass in the DFT code, once with HSE06 and twice with dielectric-dependent PBE0, 6 runs (107 atoms): 315 to 547 s each on 16 vCPUs (AMD EPYC, Intel Xeon).", "melt and quench of the insulator on the channel with PET-MAD, 10 runs (287 atoms): 786 to 1,757 s each on 16 vCPUs (AMD EPYC, Intel Xeon).", "r²SCAN relaxation of the stack in the DFT code, 10 runs (377 atoms): 444 to 1,062 s each on 16 vCPUs (AMD EPYC, Intel Xeon)."]}